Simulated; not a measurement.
{"formula": "Mn2TaGa", "space_group": "P4/mmm", "property": "optical response and colour of a metal", "method": {"name": "r²SCAN", "program": "dft", "known_error": "In our tests on 21 metals, its reflectance near 633 nm missed the measured one by 4 percentage points in the median, but by 19 to 28 in copper, TiN and AuAl₂, and in an earlier test by 38 in VN."}, "notes": ["The spectrum is that of independent particles, without local fields or spin–orbit coupling. The free electrons' damping isn't calculated, but taken as 0.1 eV. The transitions between bands are smeared by 0.1 eV, and their lifetimes, which would smooth peaks and dips, are left out.", "A reflectance is a flat surface's at normal incidence, and the colour is that of its mirror reflection in daylight. They and ε are means over polarisations. The film is free-standing and has that mean ε, and the sunlight is AM1.5G. The sphere is far smaller than the wavelength, and a value for a range is a mean over photon energy. The dip is the lowest clear local minimum from 390 to 750 nm, and its place is only rough.", "These are the figures of the magnetic order that is given, and can change much with that order. The plasma energy and colour can be far off if the moments are false.", "The lowest plasmon is taken as the first energy at which ε₁ rises through zero with an ε₂ under 2, or under 5 if that zero is sharp. The strongest peak of energy loss can lie far higher. Over 8 eV ε₁ often grazes zero, so the plasmon can be many eV wide, and another zero could have counted. Its energy hasn't been tested against measurement.", "The remaining notes are on the crystal's structure and ground state.", "The magnetic orders were compared without spin–orbit coupling, which is strong on Ta, and can change which is lowest.", "r²SCAN can give a metal moments that are too large, or that the real one lacks, and can choose the wrong order.", "r²SCAN's large moments on Mn made several metals' volumes over 5% too large in our tests."], "structure": {"cell": {"a": 3.244, "c": 5.596}, "sites": [["Mn", "2g", 0, 0, 0.2541], ["Ta", "1c", 0.5, 0.5, 0], ["Ga", "1d", 0.5, 0.5, 0.5]], "relaxed_in": "r²SCAN", "starting_structure": "a calculated one from the Alexandria database"}, "values": {"unscreened_plasma_energy_of_free_electrons_eV": 3.05, "least_unscreened_plasma_energy_over_polarisations_eV": 1.39, "polarisation_of_plasmon_and_onset": "across c", "lowest_plasmon_eV": 19.36, "interband_onset_eV": null, "reflectance_percent": {"450 nm": 52, "550 nm": 50, "633 nm": 49, "650 nm": 50}, "permittivity_at_633_nm": {"ε1": 9.7, "ε2": 21}, "dip_in_reflectance": {"wavelength_nm": 630, "reflectance_percent": 49}, "interband_ε2": {"0.5 eV": 32, "0.75 eV": 21, "1 eV": 24, "1.25 eV": 25, "1.5 eV": 27, "2 eV": 21, "3 eV": 22, "5 eV": 12}, "colour_CIELAB": {"L*": 76, "a*": 0, "b*": -2, "C*": 2}, "sunlight_absorbed_by_an_opaque_piece_percent": 47, "daylight_through_a_10_nm_film_percent": 20, "width_of_hyperbolic_range_eV": 0.0, "absorption_of_a_small_sphere_in_water_um2_per_um3": {"400 to 700 nm": 9.6, "700 to 1350 nm": 3.7}, "mean_interband_ε2_from_800_to_2500_nm": 25}, "ground_state": {"method": "r²SCAN", "program": "dft", "energy_above_hull_meV_per_atom": 62, "magnetic_order": "antiferromagnetic"}, "notes_on_the_results": {"notes": ["The free electrons' plasma energy is 3.05 eV (3.6 across c and 1.4 along c). The plasmon is given for light polarised across c, where the crystal conducts best. That polarisation's ε₁ first rises through zero at 0.70 eV, but with an ε₂ of 24 that is too damped to count as a plasmon. The lowest zero that is sharp, or has little loss, is the plasmon at 19.36 eV.", "Up to 8 eV, the mean ε₂ of the transitions between bands has local peaks of 33 at 0.5 eV and 29 at 1.6 eV. For light polarised across c, the ε₂ of the transitions between bands is already over 1 at 0.3 eV, the lowest energy that is looked at, so no onset is given. A clear window, in which it stays under 1 just above the plasmon, is looked for only where the plasmon lies under 5 eV.", "The absorption of a small sphere of it in water has no strong, clear peak between 0.5 and 5 eV, but rises to 43 μm² per μm³ by 5 eV. The sphere's plasmon needs ε₁ near −3.5 and a small ε₂.", "From 3.73 eV to 4.46 eV, ε₁ is negative for one polarisation and positive for another, and that is the widest of several such stretches. But to count as hyperbolic it has to be larger in size than ε₂ in both, and no such range is 0.05 eV wide. Within that stretch it comes nearest at 4.24 eV, where ε is −2.8 + 13i across c and 2.3 + 15i along c."]}, "run_times": {"this_property": ["r²SCAN single point with independent-particle optics (8 atoms, 726 k-points, 363-point k-mesh for the optics, 124 bands, k·p interpolation between the k-points, spin-polarised): 2.9 min on 4 vCPUs (Intel Xeon)."]}}